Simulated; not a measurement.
{"molecule": "Re(OH)3", "what": "How trihydroxorhenium ionises, takes up an electron and breaks into ions, in the gas", "formula": "H3O3Re", "ligands": {"OH": "hydroxo"}, "about": "Each species is calculated as one molecule in vacuum, in its lowest form found. Molecules are chosen to fill series, and some have never been made.", "series": ["The ions of M(OH)3, in the gas", "The ions of ReX3, in the gas", "The ions of Re(OH)ₙ, in the gas", "Ions by the loss of OH from M(OH)3, in the gas", "Ions by the loss of X from ReX3, in the gas", "Ions by the loss of OH from Re(OH)ₙ, in the gas"], "method": {"program": "PySCF 2.15.1, with density fitting. Our own code converges most of its orbitals, by direct minimisation, moves the atoms, and does some of its sums in a faster order.", "structures": "Relaxed in ωB97X-D3(BJ) and def2-TZVP (def2-SVP on C and H past 12 atoms), with core potentials beyond Kr, and with diffuse s and p functions for an anion. Differences of its forces gave the harmonic vibrations. Hirshfeld's charges and spins rest on spherical, spin-restricted Hartree–Fock atoms in their ground configurations, with fractional fillings.", "search": "A neutral's shapes, conformers and spins were searched with the learned potential OrbMol-v2, and then with DFT. Each ion was relaxed in its likely spins, first in def2-SVP, from the neutral's structure, from forms that the potential proposed and, with up to 8 atoms, from stretched and bent ones. It's the lowest form that any start reached, even if its bonds changed. Other isomers weren't searched for, and may lie lower.", "energies": "Differences of single points on those structures, with all electrons and scalar relativity (X2C), in x2c-TZVPPall with diffuse s, p and d functions (on H, x2c-TZVPall with a diffuse s). Each electronic state is the lowest found in ωB97X-D3(BJ), and the other methods start from it. Open shells are unrestricted, and so is a singlet where that was found to lower it. The main method is ωB97M-V, whose VV10 term is added after convergence, and B2GP-PLYP is a double hybrid. Each species has the spin that is lowest in ωB97M-V, unless all three other functionals put another lower. PBE0, and r²SCAN more so, tend to spread a hole or an extra electron too widely, which makes such ions too stable. An anion counts only if it holds its electron, in ωB97M-V and at its own structure, since the energy of one that doesn't depends on the basis.", "CCSD(T)": "On BHandHLYP's determinant of the same state, in x2c-QZVPPall with diffuse s to f functions (on H, x2c-TZVPPall with diffuse s and p). The empty orbitals are cut to the natural ones with fillings over about 10⁻⁴, and MP2 adds the rest. The valence is correlated, with the outer core of groups 1 to 12 and the filled d shell of groups 13 and 14. It isn't extrapolated to a complete basis.", "shared_terms": "Every method's value includes the same spin–orbit shift, from two-component X2C with Boettger's screening, in a split-valence basis, with 30% exact and 70% non-collinear Slater exchange, whose spin part is scaled where a transition metal's spin would otherwise change. In tests that scaling itself lowered a state by up to 0.14 eV (2% of an ionisation energy), and which states had it isn't recorded. The shift can also miss much of a degenerate level's lowering, which matters most in small radicals of heavy metals. Adiabatic values and thresholds are for 0 K, with the same unscaled zero-point energies. Vertical ones have none. An affinity is positive where the anion lies below the neutral.", "neutrals_whose_search_was_refined_in_PBE0-D3(BJ)_in_dft": ["OH"]}, "checks_against_measurements": ["On 24 measured vertical ionisation energies of transition metals' compounds (d⁰ and d¹⁰ halides and oxides, metallocenes and two carbonyls), ωB97M-V is off by a mean of 0.22 eV (2.3%), which passes the limit of 5% that was set beforehand, as do its trends. It had no case like this one, so this counts as unchecked.", "On 23 measured adiabatic ionisation energies of transition metals' compounds (small oxides, carbonyls, Cp compounds and three monofluorides), ωB97M-V is off by a mean of 0.22 eV (2.9%), which passes the limit of 5% that was set beforehand, as do its trends. It had no case like this one, so this counts as unchecked.", "On 36 measured adiabatic electron affinities of transition metals' compounds (mostly oxides and carbonyls, with only two halides), ωB97M-V is off by a mean of 0.20 eV (9.8%), which passes the limit of 12% that was set beforehand, as do its trends. It had no case like this one, so this counts as unchecked.", "On 14 measured vertical detachment energies (two thirds of them of metal halides' closed-shell anions), ωB97M-V is off by a mean of 0.13 eV (2.7%), but that is too few to judge. It gave no value for 1 more. Its mean signed error is -2.0%, and its largest is 0.22 eV. Its differences between related molecules are 17% off, and 5 of the 5 that are clearly not zero have the right sign. The other methods' mean errors are PBE0-D3(BJ) 11.1% on 14, r²SCAN-D4 15.0% on 14, B2GP-PLYP-D3(BJ) 5.4% on 14, CCSD(T) 1.2% on 14.", "On 16 measured thresholds of dissociative ionisation (of halomethanes, three hydrides and three carbonyls), ωB97M-V is off by a mean of 0.25 eV (2.1%), which passes the limit of 3% that was set beforehand, as do its trends. It had no case like this one, so this counts as unchecked.", "Vertical affinities and the other thresholds have no check of their own."], "check_of_the_search": "120 of these molecules, of up to 25 atoms, were drawn at random and calculated again from other starts, with twice the search. Of 63 main-group ones, 59 kept their ionisation energies and adiabatic affinity within 0.05 eV (about 0.5% of an ionisation energy), and in 1 a value changed by over 0.2 eV or only one search found the ion. Of 57 with a transition metal, 54 kept their ionisation energies and adiabatic affinity within 0.05 eV (about 0.5% of an ionisation energy), and in none a value changed by over 0.2 eV or only one search found the ion.", "check_in_a_second_code": "Psi4 1.11 repeated ωB97M-V's single points for 56 small molecules drawn at random, from its own first guess and with no search for the electronic state. Of 99 adiabatic ionisation energies and affinities, 88 agree within 0.02 eV (about 0.2% of an ionisation energy, or 1% of an affinity), and 9 differ by over 0.1 eV. In 8 of those Psi4's total energies are the higher, as they would be if it stopped in a higher state. The median difference is 0.3 meV. ", "doubts": ["Some of these results are doubtful; see the notes after them."], "ionisation": {"vertical_ionisation_energy": {"eV": {"ωB97M-V": 7.83, "PBE0-D3(BJ)": 7.62, "r²SCAN-D4": 7.59, "B2GP-PLYP-D3(BJ)": 7.74, "CCSD(T)": 7.77}, "agreement": "They agree on its sign, and span 0.24 eV (3% of ωB97M-V's).", "of_which_eV": {"spin–orbit": 0.02}}, "adiabatic_ionisation_energy": {"eV": {"ωB97M-V": 7.57, "PBE0-D3(BJ)": 7.39, "r²SCAN-D4": 7.41, "B2GP-PLYP-D3(BJ)": 7.53, "CCSD(T)": 7.59}, "agreement": "They agree on its sign, and span 0.20 eV (3% of ωB97M-V's).", "of_which_eV": {"zero-point": -0.01, "spin–orbit": 0.0}}, "the_ion's_relaxation_from_the_neutral's_structure_in_ωB97M-V_eV": -0.22, "the_orbital_that_is_emptied_in_ωB97M-V": {"percent_on": {"Re 5d": 65, "Re 6s": 32}, "rms_radius_Å": 1.4, "without_that_electron_it_is_a": "quartet"}}, "attachment": {"vertical_electron_affinity": {"eV": {"ωB97M-V": 0.3, "PBE0-D3(BJ)": 0.33, "r²SCAN-D4": 0.28, "B2GP-PLYP-D3(BJ)": 0.39, "CCSD(T)": 0.45}, "agreement": "They agree on its sign, and span 0.17 eV (57% of ωB97M-V's).", "of_which_eV": {"spin–orbit": 0.12}}, "adiabatic_electron_affinity": {"eV": {"ωB97M-V": 0.6, "PBE0-D3(BJ)": 0.51, "r²SCAN-D4": 0.44, "B2GP-PLYP-D3(BJ)": 0.55, "CCSD(T)": 0.7}, "agreement": "They agree on its sign, and span 0.26 eV (43% of ωB97M-V's).", "of_which_eV": {"zero-point": 0.04, "spin–orbit": -0.03}}, "anion's_vertical_detachment_energy": {"eV": {"ωB97M-V": 1.68, "PBE0-D3(BJ)": 1.46, "r²SCAN-D4": 1.45, "B2GP-PLYP-D3(BJ)": 1.65, "CCSD(T)": 1.66}, "agreement": "They agree on its sign, and span 0.23 eV (14% of ωB97M-V's).", "of_which_eV": {"spin–orbit": 0.0}}, "the_ion's_relaxation_from_the_neutral's_structure_in_ωB97M-V_eV": -0.41, "the_extra_electron's_orbital_in_the_relaxed_anion_in_ωB97M-V": {"percent_on": {"Re 5d": 46, "Re 6s": 45}, "rms_radius_Å": 1.9, "without_that_electron_it_is_a": "quintet"}}, "breaking": {"a_threshold_is": "The least energy that an electron has to bring, for two parts at rest in their lowest forms. An ion can appear later than that, since no barrier or rate of breaking is calculated, and attachment happens only at the molecule's resonances, which aren't calculated either. A negative threshold means that the step gives out energy. To break a bond into neutrals or an ion pair, an electron usually has to excite the molecule first, which can take several eV more than the energy given. Only the breaks that are listed were calculated, and another, such as one within a ligand or the loss of H2 or HX, may need less.", "breaks": [{"parts": [{"species": "Re(OH)2", "name": "dihydroxorhenium", "spins": {"Re(OH)2": "quartet", "Re(OH)2⁺": "triplet", "Re(OH)2⁻": "quintet"}, "in_ωB97M-V_eV": {"adiabatic ionisation energy": 7.64, "adiabatic electron affinity": 0.88}}, {"species": "OH", "name": "hydroxyl radical", "spins": {"OH": "doublet", "OH⁺": "triplet", "OH⁻": "singlet"}, "in_ωB97M-V_eV": {"adiabatic ionisation energy": 12.98, "adiabatic electron affinity": 1.7}}], "thresholds": [{"bond dissociation energy at 0 K": "Re(OH)3 → Re(OH)2 + OH", "eV": {"ωB97M-V": 3.97, "PBE0-D3(BJ)": 4.11, "r²SCAN-D4": 4.37, "B2GP-PLYP-D3(BJ)": 4.13, "CCSD(T)": 4.03}, "agreement": "They agree on its sign, and span 0.40 eV (10% of ωB97M-V's).", "of_which_eV": {"zero-point": -0.18, "spin–orbit": -0.35}}, {"dissociative ionisation": "e⁻ + Re(OH)3 → Re(OH)2⁺ + OH + 2 e⁻", "eV": {"ωB97M-V": 11.61, "PBE0-D3(BJ)": 11.6, "r²SCAN-D4": 11.74, "B2GP-PLYP-D3(BJ)": 11.61, "CCSD(T)": 11.64}, "agreement": "They agree on its sign, and span 0.14 eV (1% of ωB97M-V's).", "of_which_eV": {"zero-point": -0.13, "spin–orbit": -0.43}, "dissociation_energy_of_Re(OH)3⁺_into_these_in_ωB97M-V_eV": 4.04}, {"dissociative ionisation": "e⁻ + Re(OH)3 → Re(OH)2 + OH⁺ + 2 e⁻", "eV": {"ωB97M-V": 16.95, "PBE0-D3(BJ)": 17.06, "r²SCAN-D4": 17.36, "B2GP-PLYP-D3(BJ)": 17.06, "CCSD(T)": 16.96}, "agreement": "They agree on its sign, and span 0.41 eV (2% of ωB97M-V's).", "of_which_eV": {"zero-point": -0.22, "spin–orbit": -0.35}, "dissociation_energy_of_Re(OH)3⁺_into_these_in_ωB97M-V_eV": 9.37}, {"dissociative attachment": "e⁻ + Re(OH)3 → Re(OH)2⁻ + OH", "eV": {"ωB97M-V": 3.09, "PBE0-D3(BJ)": 3.24, "r²SCAN-D4": 3.59, "B2GP-PLYP-D3(BJ)": 3.24, "CCSD(T)": 2.99}, "agreement": "They agree on its sign, and span 0.60 eV (19% of ωB97M-V's).", "of_which_eV": {"zero-point": -0.22, "spin–orbit": 0.1}, "dissociation_energy_of_Re(OH)3⁻_into_these_in_ωB97M-V_eV": 3.69}, {"dissociative attachment": "e⁻ + Re(OH)3 → Re(OH)2 + OH⁻", "eV": {"ωB97M-V": 2.27, "PBE0-D3(BJ)": 2.53, "r²SCAN-D4": 2.75, "B2GP-PLYP-D3(BJ)": 2.39, "CCSD(T)": 2.25}, "agreement": "They agree on its sign, and span 0.50 eV (22% of ωB97M-V's).", "of_which_eV": {"zero-point": -0.17, "spin–orbit": -0.35}, "dissociation_energy_of_Re(OH)3⁻_into_these_in_ωB97M-V_eV": 2.86}, {"ion pair": "e⁻ + Re(OH)3 → Re(OH)2⁺ + OH⁻ + e⁻", "eV": {"ωB97M-V": 9.91, "PBE0-D3(BJ)": 10.02, "r²SCAN-D4": 10.12, "B2GP-PLYP-D3(BJ)": 9.87, "CCSD(T)": 9.86}, "agreement": "They agree on its sign, and span 0.26 eV (3% of ωB97M-V's).", "of_which_eV": {"zero-point": -0.13, "spin–orbit": -0.43}}]}], "notes": ["In ωB97M-V the lowest dissociative ionisation here is e⁻ + Re(OH)3 → Re(OH)2⁺ + OH + 2 e⁻, at 11.61 eV. It's the lowest in the other methods too.", "In ωB97M-V the lowest dissociative attachment here is e⁻ + Re(OH)3 → Re(OH)2 + OH⁻, at 2.27 eV. It's the lowest in the other methods too."]}, "structures": [{"species": "Re(OH)3", "spin": "triplet", "⟨S²⟩_in_ωB97M-V": 2.01, "spins_relaxed": ["singlet", "triplet", "quintet"], "electronic_energies_of_other_low_spins_over_this_one_eV": {"singlet": {"ωB97M-V": 0.4, "PBE0-D3(BJ)": 0.39, "r²SCAN-D4": 0.35, "B2GP-PLYP-D3(BJ)": 0.42, "note": "This is a mixture of spins (⟨S²⟩ is 1.01 in ωB97M-V), so the pure singlet's gap may differ much. It's probably about twice as large."}}, "starts_relaxed": {"by the learned potential": 102, "by DFT": 17}, "in_ωB97X-D3(BJ)": {"parts": [{"part": "Re", "count": 1, "Hirshfeld_charge_e": 0.38, "Hirshfeld_spin": 1.76}, {"part": "OH", "count": 3, "distances_Å": {"Re–O": 1.86}, "Hirshfeld_charge_e": -0.12, "Hirshfeld_spin": 0.08}], "angles_degrees": {"O–Re–O": [120]}, "zero_point_energy_eV": 1.106, "harmonic_wavenumbers_cm⁻¹": "180 192 194 457 485 504 712 721 728 742 744 769 3800 3802 3806", "atoms_Å": "Re 0.000 0.000 0.000; O -1.355 1.239 0.296; H -1.137 1.955 0.907; O 0.137 -1.491 1.103; H -0.404 -2.249 0.846; O 1.211 0.262 -1.388; H 0.935 -0.074 -2.251"}}, {"species": "Re(OH)3⁺", "spin": "quartet", "⟨S²⟩_in_ωB97M-V": 3.76, "spins_relaxed": ["doublet", "quartet"], "electronic_energies_of_other_low_spins_over_this_one_eV": {"doublet": {"ωB97M-V": 0.11, "PBE0-D3(BJ)": 0.29, "r²SCAN-D4": 0.2, "B2GP-PLYP-D3(BJ)": 0.11}}, "starts_relaxed": {"by the learned potential": 56, "by DFT": 12}, "in_ωB97X-D3(BJ)": {"parts": [{"part": "Re", "count": 1, "Hirshfeld_charge_e": 0.96, "Hirshfeld_spin": 2.59}, {"part": "OH", "count": 3, "distances_Å": {"Re–O": 1.823}, "Hirshfeld_charge_e": 0.01, "Hirshfeld_spin": 0.14}], "angles_degrees": {"O–Re–O": [120]}, "zero_point_energy_eV": 1.093, "harmonic_wavenumbers_cm⁻¹": "150 196 197 390 421 451 660 672 694 816 816 833 3772 3776 3788", "atoms_Å": "Re 0.000 0.000 0.000; O -1.308 1.232 0.309; H -1.303 2.013 0.883; O 0.110 -1.488 1.048; H -0.351 -2.338 0.987; O 1.199 0.267 -1.347; H 1.143 0.062 -2.292"}}, {"species": "Re(OH)3⁻", "spin": "quartet", "⟨S²⟩_in_ωB97M-V": 3.78, "spins_relaxed": ["doublet", "quartet", "sextet"], "electronic_energies_of_other_low_spins_over_this_one_eV": {"doublet": {"ωB97M-V": 0.18, "PBE0-D3(BJ)": 0.11, "r²SCAN-D4": 0.12, "B2GP-PLYP-D3(BJ)": 0.07}}, "starts_relaxed": {"by the learned potential": 84, "by DFT": 14}, "in_ωB97X-D3(BJ)": {"parts": [{"part": "Re", "count": 1, "Hirshfeld_charge_e": -0.03, "Hirshfeld_spin": 2.66}, {"part": "OH", "count": 1, "distances_Å": {"Re–O": 1.957}, "Hirshfeld_charge_e": -0.32, "Hirshfeld_spin": 0.14}, {"part": "OH", "count": 1, "distances_Å": {"Re–O": 2.003}, "Hirshfeld_charge_e": -0.33, "Hirshfeld_spin": 0.13}, {"part": "OH", "count": 1, "distances_Å": {"Re–O": 1.952}, "Hirshfeld_charge_e": -0.32, "Hirshfeld_spin": 0.07}], "angles_degrees": {"O–Re–O": [81, 133, 146]}, "zero_point_energy_eV": 1.065, "harmonic_wavenumbers_cm⁻¹": "114 160 167 282 427 449 547 589 614 675 775 904 3782 3803 3896", "atoms_Å": "Re 0.000 0.000 0.000; O -1.271 1.286 0.750; H -1.696 0.840 1.495; O -0.613 -1.040 1.599; H -0.604 -1.978 1.397; O 1.230 0.076 -1.514; H 0.790 -0.262 -2.303"}}], "notes_on_the_results": {"doubts": ["The spin–orbit shift, which is only rough for a transition metal's ions, is 0.43 eV for e⁻ + Re(OH)3 → Re(OH)2⁺ + OH + 2 e⁻ (and over 0.3 eV for 4 more thresholds).", "The doublet of Re(OH)3⁺ lies too close to its quartet to be sure of its spin.", "The doublet of Re(OH)2 lies too close to its quartet to be sure of its spin.", "The methods disagree on the spin of Re(OH)2⁺: the quintet is lower in PBE0-D3(BJ) and r²SCAN-D4, by up to 0.07 eV. The relaxed Re(OH)2⁺ is taken as the triplet in every method."]}, "run_times": ["search over shapes, conformers and spins, with the learned potential OrbMol-v2, 2 runs (5 to 7 atoms): 43 to 53 s each on 4 vCPUs (AMD EPYC).", "ωB97X-D3(BJ) relaxations of a neutral species, with its vibrations, and its single points in four functionals and with spin–orbit coupling, and its ions at that structure, its Hartree–Fock orbitals and its dipole in small fields, in PySCF, 3 runs (2 to 7 atoms): 21 to 1,912 s each on 4 vCPUs (AMD EPYC).", "CCSD(T) in a quadruple-zeta basis, in PySCF, 6 runs (7 atoms): 313 to 1,191 s each on 16 vCPUs (AMD EPYC, Intel Xeon).", "search over the ions' shapes, conformers and spins, with the learned potential OrbMol-v2, 2 runs (5 to 7 atoms): 36 to 55 s each on 4 vCPUs (AMD EPYC).", "ωB97X-D3(BJ) relaxations of a cation, with its vibrations, and its single points in four functionals and with spin–orbit coupling, in PySCF, 3 runs (2 to 7 atoms): 16 to 744 s each on 4 vCPUs (AMD EPYC).", "ωB97X-D3(BJ) relaxations of an anion, with its vibrations, and its single points in four functionals and with spin–orbit coupling, in PySCF, 3 runs (2 to 7 atoms): 16 to 1,862 s each on 4 vCPUs (AMD EPYC).", "CCSD(T) in a quadruple-zeta basis, in PySCF, 6 runs (5 atoms): 166 to 570 s each on 8 vCPUs (AMD EPYC).", "CCSD(T) in a quadruple-zeta basis, in PySCF, 3 runs (2 atoms): 8 s each on 4 vCPUs (AMD EPYC)."]}